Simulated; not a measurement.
{"formula": "CsNdCdTe3", "space_group": "Cmcm", "property": "large polarons", "method": {"name": "r²SCAN+rVV10, by Fröhlich's model and Feynman's solution of it, from the band masses, the Born charges and the vibrations at Γ, with the response to a field in r²SCAN", "program": "our DFT code", "known_error": "In our tests on six simple semiconductors and halides, the electrons' coupling lay within 20% of the value that follows from measurements in five (listed by Devreese, arXiv:cond-mat/0004497) and was half of it in CuCl (whose measured phonon we took from memory), and holes, edges of d or f bands and compounds of Pb, Bi or Po weren't tested; none of those tests used our PAW files with 4f in the core."}, "notes": ["Spin–orbit coupling is left out. Where an edge is made of the levels of Te, other than s levels, it can change that carrier's mass severalfold, and the other values change with the mass.", "With 4f held in the core, the band edges are those of the other electrons, and the real crystal may have a 4f level between them.", "Masses are in electron masses, at the polar phonons' energy from each band edge, and α is the Fröhlich coupling. The model leaves out short-range forces, which can trap a carrier whatever its α.", "Here k is in the reciprocal vectors of the cell that is given.", "The remaining notes are on the crystal's structure and ground state.", "Nd is calculated as trivalent, with its 4f electrons held in the core, so their moment and levels are left out. Its PAW file is pslibrary's, regenerated with an added f projector that was set by agreement with VASP.", "The gap in r²SCAN+rVV10 is typically 20 to 30% too narrow, by our tests.", "With spin–orbit coupling a gap in r²SCAN+rVV10 is usually too narrow, so it needn't be nearer the real one than the gap without.", "The ground state's values with spin–orbit coupling are our DFT code's without it, plus the changes that VASP finds in r²SCAN, since our DFT code can't add it with our PAW files that hold 4f electrons in the core."], "caution": "The crystal's structure or ground state is in some doubt; see the notes after the results.", "values": {"electron_frohlich_coupling": 1.81, "electron_polaron_binding_meV": 30, "electron_polaron_mass_m_e": 0.82, "hole_frohlich_coupling": 1.71, "hole_polaron_binding_meV": 28, "hole_polaron_mass_m_e": 0.66, "mean_longitudinal_polar_phonon_meV": 17}, "structure": {"cell": {"a": 4.584, "b": 16.707, "c": 12.011}, "sites": [["Cs", "4c", 0, 0.2526, 0.25], ["Nd", "4a", 0, 0, 0], ["Cd", "4c", 0, 0.5399, 0.25], ["Te", "4c", 0, 0.9349, 0.25], ["Te", "8f", 0, 0.372, 0.5514]], "relaxed_in": "r²SCAN+rVV10", "starting_structure": "a measured one from the Crystallography Open Database"}, "ground_state": {"method": "r²SCAN+rVV10", "program": "our DFT code", "energy_above_hull_meV_per_atom": 0, "magnetic_order_without_4f_moments": "none"}, "notes_on_the_results": {"notes": ["ε∞ is 6.15 and ε₀ is 12.0, and 1/ε∞ − 1/ε₀, as a mean over directions, is 0.0781. The longitudinal polar modes that screen most lie between 9 and 21 meV.", "Electrons, at the zone-boundary point k = (0, 1, 0): the conductivity mass is 0.53, and α uses ⟨√m⟩² = 0.64. Summed over the polar modes, α is 1.81, and with a mean phonon of 16 meV the length √(ħ/2mω) is 19.0 Å. The polaron is bound by 30.4 meV, and its mass is 0.82. With the band's anisotropy, the coupling is taken to add to the polaron's mass as α = 2.26 would in a round band. By direction and band, the masses run from about 0.25 to 1.3 or more, so one mass stands for them only roughly.", "Holes, at Γ: the conductivity mass is 0.41, and α uses ⟨√m⟩² = 0.57. Summed over the polar modes, α is 1.71, and with a mean phonon of 16 meV the length √(ħ/2mω) is 20.3 Å. The polaron is bound by 28.5 meV, and its mass is 0.66. With the band's anisotropy, the coupling is taken to add to the polaron's mass as α = 2.42 would in a round band. By direction and band, the masses run from about 0.17 to 1.4 or more, so one mass stands for them only roughly.", "The remaining notes are on the crystal's structure and ground state.", "The ground state's band edges weren't searched for again with spin–orbit coupling, so its gap with that may be too wide."]}, "run_times": {"this_property": ["Our DFT code, r²SCAN+rVV10 finite-difference Γ-point phonons with their ground state (12 atoms, 48 k-points): 6.3 min on 16 vCPUs (Intel Xeon).", "Our DFT code, r²SCAN DFPT permittivity and Born charges with their ground state (12 atoms, 48 k-points, 256-point k-mesh for the field's response in a reduced basis): 8.8 min on 16 vCPUs (Intel Xeon).", "Our DFT code, r²SCAN+rVV10 single point with band energies, 2 runs (12 atoms, 24 k-points, bands at 56 k-points): 13 s each on 16 vCPUs (Intel Xeon).", "Together these used 4.1 vCPU-hours."]}}